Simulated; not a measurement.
{"material": "amorphous SiO₂/largely crystalline HfO₂ with an oxide layer of Th, at 10.9×10¹⁴ cations/cm²", "family": "thinner and thicker dipole layers between amorphous silica and largely crystalline hafnia", "design": {"dopant": "Th", "codopant": null, "share": 50, "cations": 12}, "added_cations_1e14_per_cm2": {"Th": 10.88}, "method": "Learned potentials made this structure. NEP89 quenched the two films, and PET-MAD relaxed them, and then, with every mass set to 25 u, melted the middle of the stack at 5000 K, held it at 3200 K for 4.5 ps, cooled it to 1400 K in 9 ps and then to 100 K, and relaxed it. r²SCAN at 500 eV (PAW, Γ point, dipole correction) then relaxed it for up to 12 steps, towards 0.12 eV/Å. Atoms tagged 0 stayed where the potentials put them, and those tagged 2 moved as one body. The undoped stacks' and crystalline oxides' values were calculated beforehand in the DFT code, with the same PAW files. A threshold shift is the vacuum step of a blank, which is the same stack with a layer of HfO₂, less this stack's. The blank's layer has as many cations as this one. What HSE06 adds to the blank is taken from a blank with eight. No cell was tested for whether bonds still join the silica to the hafnia.", "check_against_measurements": "At this dose the method failed its check. With La, Al and Y, mean shifts from the blank were 0.37 V off, where predicting no shift gives 0.29, though the three came out in the measured order. From the stack with no layer, which wasn't the check's zero, they were 0.20 V off. The measured values were interpolated or scaled from other doses, and the other elements and quantities are unchecked at this one. No measured shift was compared for Th.", "limits": "There is no silicon channel, gate metal or fixed charge, and the layer was put at the interface by hand. The potentials have no explicit long-range electrostatics. PET-MAD's energies favour large dipoles more than r²SCAN's do, so it probably exaggerates differences between layers. The slab's free faces can set its gap. The melt's height is fixed by an assumed volume for each oxide, which the added thickness mostly repeats.", "note": "This is one small glass. Its step scatters from glass to glass by 0.6 to 1.2 V, depending on the layer, so only the mean of many is a prediction. A state's shares are as the DFT code divides it among the atoms, and another division would give other shares.", "zero_of_the_shifts": "The blank only adds HfO₂ to HfO₂, which should shift nothing, yet its vacuum step lies 0.41 ± 0.05 V from that of the stack with no layer, for an unknown cause. So the zero of these shifts is unsure by about that much, and those from the blank were mostly more negative than the measured ones.", "threshold_shift_of_all_cells_V": {"mean": -0.515, "standard_error": 0.069, "cells": 127, "mean_from_the_stack_with_no_layer": -0.105}, "r2SCAN": {"vacuum_step_hafnia_less_silica_eV": -0.217, "slab_gap_eV": 4.037, "highest_filled_state_shares": {"Si": 0.0, "O": 0.95, "Hf": 0.04, "Th": 0.0}, "lowest_empty_state_shares": {"Si": 0.07, "O": 0.6, "Hf": 0.11, "Th": 0.22}, "threshold_shift_V": -0.488, "largest_force_left_eV_per_angstrom": 0.091, "dopants": {"Th": {"effective_coordination_number": 5.63, "oxygen_bond_angstrom": 2.322, "share_of_its_oxygens_on_Si": 0.48, "share_of_its_oxygens_on_Hf": 0.36}}, "Si_O_Si_bridges": 38, "oxygens_on_one_Si": 20, "O_O_bonds": 0}, "structure_from_the_learned_potentials": {"cell_angstrom": [10.5, 10.5, 31.0], "elements": "Si Si O O Si O Si O O O O O Si O O O Si O O O O Si O O Si O O O O O Si O O O O O O Si O O Si O O O Si O O O O O O Si O Si O O O Si O Si Si O Si Si Si Si Si O Si O Si O O O O Hf O Hf O O Hf O O Hf Hf Hf O Hf Hf O Hf O O O O O O O O Hf Hf O O O Hf Hf O Hf O O O O O Hf O O Hf Hf O O O Hf O O O O O Hf O O O Hf Hf O O O O Hf Hf Hf O O O O O Th O Th O O O O Th O O Th Th O O O O O Th Th O O O Th O O O O O O Th O Th Th Th O", "tags": "111011001010100101001111001110011000111011100111001000000111101000000110222122221111121121111222212122212212221121122211112111211122212211212121111111111111111111111111111111111111", "positions_angstrom": [[0.824, 8.573, 15.848], [9.703, 3.647, 11.239], [9.478, 7.636, 9.779], [8.092, 8.083, 7.54], [0.124, 2.453, 8.761], [8.464, 6.469, 15.3], [3.524, 4.917, 7.566], [3.116, 3.634, 6.621], [1.16, 1.756, 15.025], [4.098, 6.416, 5.074], [6.58, 4.65, 14.364], [0.769, 2.7, 5.645], [2.719, 2.028, 14.887], [2.774, 8.664, 6.044], [2.64, 6.227, 7.207], [0.446, 10.451, 12.504], [5.498, 5.743, 5.706], [0.134, 3.564, 9.922], [1.29, 6.825, 5.118], [4.812, 10.078, 5.638], [8.514, 4.738, 11.068], [4.829, 3.526, 9.774], [4.212, 3.144, 11.253], [6.869, 6.763, 10.657], [6.309, 0.128, 5.832], [5.06, 5.32, 7.212], [5.346, 7.167, 18.396], [4.37, 5.712, 13.239], [3.611, 4.454, 9.144], [6.863, 2.955, 7.275], [2.055, 2.389, 6.601], [5.143, 2.16, 8.967], [5.46, 1.041, 12.55], [10.346, 6.828, 7.459], [1.585, 2.335, 8.159], [8.13, 5.674, 8.553], [0.974, 6.492, 19.352], [8.796, 1.029, 10.383], [3.92, 9.178, 17.388], [6.619, 6.899, 5.65], [4.697, 6.155, 17.263], [3.43, 0.724, 10.75], [3.201, 3.326, 15.72], [3.594, 10.123, 8.073], [2.75, 7.057, 5.813], [3.171, 2.04, 13.285], [6.189, 4.359, 9.906], [6.358, 7.338, 13.579], [6.418, 1.572, 5.073], [9.166, 7.465, 5.218], [7.596, 8.078, 17.543], [3.431, 10.082, 6.466], [10.021, 4.987, 5.708], [7.791, 7.989, 5.933], [2.642, 0.963, 6.103], [6.151, 4.342, 5.099], [6.517, 0.387, 7.417], [5.661, 5.962, 14.195], [5.091, 9.5, 15.05], [3.646, 9.864, 9.756], [4.09, 1.599, 11.947], [9.66, 3.036, 7.628], [7.417, 5.406, 10.016], [9.029, 7.041, 8.379], [10.364, 6.546, 5.848], [6.956, 3.012, 5.642], [6.589, 1.735, 8.302], [8.534, 3.008, 5.246], [9.867, 3.431, 6.053], [5.067, 9.261, 10.309], [3.711, 9.705, 15.877], [7.341, 9.453, 5.38], [5.916, 7.38, 25.921], [8.309, 9.129, 23.914], [3.109, 0.379, 25.869], [7.4, 1.486, 18.251], [5.587, 2.13, 24.11], [9.726, 0.376, 24.399], [5.916, 0.38, 25.921], [3.059, 9.13, 23.912], [2.396, 7.66, 18.793], [1.507, 4.081, 21.364], [6.326, 5.385, 21.32], [2.812, 2.299, 21.726], [5.532, 0.631, 20.614], [7.06, 9.129, 25.499], [4.187, 2.229, 20.277], [8.286, 1.928, 21.724], [4.474, 7.38, 24.394], [4.938, 4.671, 17.812], [0.53, 0.233, 20.606], [0.69, 7.103, 15.189], [4.903, 9.107, 20.184], [5.587, 5.629, 24.109], [3.058, 2.13, 23.912], [0.667, 0.376, 25.925], [3.058, 5.633, 23.912], [1.78, 0.306, 22.111], [8.357, 3.88, 25.873], [8.194, 5.678, 21.784], [1.812, 5.626, 25.499], [5.916, 3.88, 25.923], [0.337, 9.128, 24.111], [7.03, 10.48, 16.708], [7.061, 5.629, 25.5], [1.812, 2.127, 25.499], [10.006, 9.465, 15.418], [7.061, 2.128, 25.5], [0.666, 3.877, 25.927], [3.107, 3.879, 25.868], [4.266, 0.413, 22.206], [1.866, 7.468, 22.069], [8.308, 2.13, 23.915], [5.944, 9.23, 18.218], [7.035, 0.252, 21.976], [3.108, 7.38, 25.87], [9.724, 7.377, 24.4], [4.475, 3.88, 24.395], [9.546, 1.696, 20.168], [7.257, 10.201, 19.412], [9.258, 7.37, 22.324], [2.664, 5.656, 21.845], [0.336, 5.627, 24.113], [7.396, 7.663, 20.594], [2.238, 9.248, 15.35], [4.463, 7.46, 22.269], [0.336, 2.128, 24.114], [5.433, 6.958, 20.574], [3.907, 3.961, 22.319], [6.929, 2.209, 20.189], [0.668, 7.377, 25.924], [1.813, 9.126, 25.498], [9.724, 3.877, 24.4], [9.738, 9.137, 20.192], [8.357, 7.38, 25.874], [8.358, 0.378, 25.872], [8.887, 2.725, 17.799], [8.348, 9.119, 21.699], [4.476, 0.381, 24.396], [3.012, 9.081, 21.814], [5.587, 9.13, 24.109], [9.587, 0.319, 22.24], [8.308, 5.631, 23.914], [9.062, 3.813, 22.129], [7.649, 10.249, 13.83], [1.349, 4.953, 16.285], [8.514, 10.074, 10.924], [9.844, 0.914, 14.021], [1.877, 3.692, 18.089], [2.326, 8.99, 10.085], [9.096, 2.138, 11.58], [1.8, 5.041, 14.087], [9.397, 7.31, 18.788], [6.266, 2.551, 16.896], [1.593, 1.84, 20.013], [9.912, 6.067, 13.538], [0.369, 8.737, 11.121], [2.048, 9.305, 19.963], [9.98, 4.278, 15.054], [5.235, 0.763, 18.496], [8.141, 2.224, 14.84], [1.195, 6.77, 12.026], [6.172, 1.236, 14.812], [6.807, 8.665, 11.673], [0.841, 8.346, 17.472], [8.987, 7.931, 12.699], [3.086, 6.466, 17.172], [2.579, 5.043, 12.219], [10.118, 1.043, 9.409], [9.911, 5.278, 17.537], [5.366, 6.457, 15.795], [3.628, 0.906, 15.768], [7.604, 1.662, 9.523], [9.02, 5.433, 19.992], [0.066, 3.735, 19.497], [3.506, 6.349, 20.08], [7.63, 8.477, 15.283], [3.981, 2.694, 18.011], [8.091, 4.241, 16.165], [0.205, 4.104, 12.372]]}, "structure_after_r2SCAN": {"cell_angstrom": [10.5, 10.5, 31.0], "elements": "Si Si O O Si O Si O O O O O Si O O O Si O O O O Si O O Si O O O O O Si O O O O O O Si O O Si O O O Si O O O O O O Si O Si O O O Si O Si Si O Si Si Si Si Si O Si O Si O O O O Hf O Hf O O Hf O O Hf Hf Hf O Hf Hf O Hf O O O O O O O O Hf Hf O O O Hf Hf O Hf O O O O O Hf O O Hf Hf O O O Hf O O O O O Hf O O O Hf Hf O O O O Hf Hf Hf O O O O O Th O Th O O O O Th O O Th Th O O O O O Th Th O O O Th O O O O O O Th O Th Th Th O", "tags": "111011001010100101001111001110011000111011100111001000000111101000000110222122221111121121111222212122212212221121122211112111211122212211212121111111111111111111111111111111111111", "positions_angstrom": [[0.597, 8.59, 15.685], [9.658, 3.646, 11.21], [9.471, 7.654, 9.763], [8.092, 8.083, 7.54], [0.129, 2.461, 8.758], [8.26, 6.516, 15.215], [3.524, 4.917, 7.566], [3.116, 3.634, 6.621], [0.938, 1.821, 14.974], [4.098, 6.416, 5.074], [6.449, 4.771, 14.171], [0.769, 2.7, 5.645], [2.488, 2.071, 14.764], [2.774, 8.664, 6.044], [2.64, 6.227, 7.207], [0.329, 10.518, 12.464], [5.498, 5.743, 5.706], [0.117, 3.578, 9.912], [1.29, 6.825, 5.118], [4.812, 10.078, 5.638], [8.486, 4.758, 11.054], [4.814, 3.508, 9.772], [4.183, 3.139, 11.234], [6.81, 6.765, 10.633], [6.309, 0.128, 5.832], [5.06, 5.32, 7.212], [4.916, 7.346, 18.226], [4.226, 5.802, 13.085], [3.602, 4.443, 9.131], [6.863, 2.955, 7.275], [2.055, 2.389, 6.601], [5.135, 2.145, 8.958], [5.148, 1.024, 12.696], [10.346, 6.828, 7.459], [1.585, 2.335, 8.159], [8.13, 5.674, 8.553], [0.674, 6.567, 19.142], [8.801, 1.031, 10.342], [3.274, 9.352, 17.493], [6.619, 6.899, 5.65], [4.416, 6.258, 17.1], [3.298, 0.764, 10.704], [3.05, 3.306, 15.64], [3.594, 10.123, 8.073], [2.75, 7.057, 5.813], [2.848, 2.179, 13.135], [6.179, 4.334, 9.884], [6.166, 7.475, 13.527], [6.418, 1.572, 5.073], [9.166, 7.465, 5.218], [7.269, 8.128, 17.475], [3.431, 10.082, 6.466], [10.021, 4.987, 5.708], [7.791, 7.989, 5.933], [2.642, 0.963, 6.103], [6.151, 4.342, 5.099], [6.517, 0.387, 7.417], [5.49, 6.056, 14.062], [4.981, 9.435, 15.668], [3.595, 9.886, 9.752], [3.892, 1.632, 11.935], [9.66, 3.036, 7.628], [7.372, 5.423, 9.998], [9.029, 7.041, 8.379], [10.364, 6.546, 5.848], [6.956, 3.012, 5.642], [6.589, 1.735, 8.302], [8.534, 3.008, 5.246], [9.867, 3.431, 6.053], [5.036, 9.353, 10.283], [3.38, 9.736, 15.937], [7.341, 9.453, 5.38], [5.353, 7.442, 25.75], [7.746, 9.191, 23.743], [2.546, 0.442, 25.698], [7.213, 1.527, 18.287], [5.024, 2.192, 23.939], [9.162, 0.438, 24.228], [5.353, 0.443, 25.75], [2.496, 9.193, 23.741], [2.124, 7.806, 18.634], [1.028, 4.161, 21.211], [5.84, 5.42, 21.146], [2.286, 2.359, 21.58], [5.023, 0.642, 20.465], [6.497, 9.191, 25.328], [3.621, 2.172, 20.088], [7.74, 2.003, 21.568], [3.911, 7.442, 24.224], [4.776, 4.829, 17.716], [0.012, 0.251, 20.479], [0.422, 7.13, 15.03], [4.367, 9.165, 20.054], [5.024, 5.691, 23.938], [2.495, 2.193, 23.741], [0.104, 0.439, 25.754], [2.495, 5.695, 23.741], [1.254, 0.337, 21.982], [7.794, 3.943, 25.702], [7.708, 5.759, 21.6], [1.249, 5.689, 25.328], [5.353, 3.943, 25.752], [-0.226, 9.191, 23.94], [7.043, 10.628, 16.721], [6.498, 5.691, 25.329], [1.249, 2.19, 25.328], [9.826, 9.535, 15.265], [6.498, 2.191, 25.329], [0.103, 3.94, 25.756], [2.544, 3.942, 25.696], [3.741, 0.473, 22.059], [1.378, 7.518, 21.863], [7.745, 2.193, 23.744], [5.57, 9.348, 17.997], [6.494, 0.352, 21.863], [2.545, 7.442, 25.7], [9.161, 7.44, 24.229], [3.912, 3.943, 24.224], [8.871, 1.647, 19.881], [6.776, 10.187, 19.407], [8.75, 7.459, 22.157], [2.194, 5.732, 21.647], [-0.227, 5.69, 23.942], [6.91, 7.681, 20.487], [2.06, 9.172, 15.173], [3.959, 7.492, 22.106], [-0.227, 2.19, 23.943], [4.971, 7.022, 20.43], [3.413, 3.996, 22.136], [6.371, 2.301, 20.058], [0.105, 7.44, 25.753], [1.25, 9.189, 25.327], [9.161, 3.94, 24.229], [9.239, 9.184, 20.032], [7.794, 7.442, 25.703], [7.794, 0.44, 25.701], [8.64, 2.805, 17.646], [7.806, 9.201, 21.492], [3.913, 0.443, 24.225], [2.511, 9.152, 21.653], [5.024, 9.193, 23.938], [9.061, 0.413, 22.061], [7.745, 5.694, 23.743], [8.559, 3.857, 21.957], [7.407, 10.264, 13.782], [1.095, 5.006, 16.203], [8.501, 10.087, 10.866], [9.626, 1.005, 13.927], [1.609, 3.714, 17.994], [2.31, 8.965, 10.072], [9.036, 2.15, 11.536], [1.696, 5.078, 14.068], [9.138, 7.325, 18.668], [6.07, 2.642, 16.815], [0.962, 1.921, 19.964], [9.664, 6.056, 13.409], [0.333, 8.774, 11.138], [1.529, 9.372, 19.829], [9.746, 4.335, 14.939], [4.926, 0.832, 18.267], [7.907, 2.296, 14.702], [0.983, 6.748, 11.973], [5.994, 1.253, 14.898], [6.776, 8.719, 11.643], [0.554, 8.399, 17.301], [8.864, 7.997, 12.611], [2.807, 6.533, 16.98], [2.42, 5.022, 12.183], [10.132, 1.046, 9.393], [9.608, 5.306, 17.417], [5.132, 6.484, 15.651], [3.399, 0.851, 15.483], [7.617, 1.687, 9.499], [8.632, 5.484, 19.855], [-0.345, 3.752, 19.331], [3.108, 6.376, 19.889], [7.502, 8.519, 15.28], [3.796, 2.856, 17.922], [7.834, 4.298, 16.063], [0.127, 4.047, 12.379]]}, "run_times": ["melt and quench of 2 cells with the learned potential PET-MAD, 64 runs (180 atoms): 2,198 to 5,347 s each on 4 vCPUs (AMD EPYC, Intel Xeon).", "r²SCAN relaxation, 127 runs (180 atoms): 214 to 1,680 s each on 16 vCPUs (AMD EPYC, Intel Xeon).", "HSE06 single point, 4 runs (180 atoms): 546 to 1,137 s each on 16 vCPUs (AMD EPYC, Intel Xeon)."]}